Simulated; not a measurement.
{"formula": "Eu2InSbO7", "space_group": "Imma", "property": "magnetic ground state among collinear orders", "method": {"name": "r²SCAN", "program": "dft", "known_error": "On compounds whose moments are Eu's in our tests, it told rightly whether a magnet has a net moment or is an antiferromagnet in 40 of 65, gave a net moment to 25 of the 51 antiferromagnets, and gave moments to all 6 that have no magnetic order. Its competing phases and elements may have used any of our builds. Put on one zero, their energies agreed within 0.13 meV per atom in nine of ten, but about one magnetic run in fifty ended in another state."}, "notes": ["The moments are spins alone, and a site's is that within a sphere whose radius is about 0.4 of its atom's shortest bond.", "A label such as Eu1 counts that element's sites, in the structure's order.", "The values with spin–orbit coupling rest on a further run, with no atom moved and the spins started along c. All the others leave it out.", "r²SCAN puts Eu's filled 4f levels too high, which narrows the gap of a compound of divalent Eu or closes it, and its volume can be 5% too small. It also binds trivalent Eu too weakly, by about 0.6 eV for each Eu atom beyond its usual error, in our test against measurement.", "Beside the open 4f shell of trivalent Ce, Eu or Yb, the gap in r²SCAN usually opens at the 4f levels, and was 4 to 8 times too narrow in our tests on five oxides."], "caution": "Some of these results are doubtful; see the notes after them.", "values": {"magnetic_order": "ferromagnetic", "kind_of_order_is_decided_in_this_method": true, "net_moment_μB_per_formula_unit": 12.0, "magnetisation_T": 0.96, "site_moments_μB": {"Eu1": 6.01, "Eu2": 5.95, "O1": -0.13, "O3": -0.09, "O4": -0.03}, "with_spin_orbit": {"sizes_of_spin_moments_μB": {"Eu": 5.95}, "net_spin_moment_μB_per_formula_unit": 11.95}, "without_it_on_the_same_k_points": {"sizes_of_spin_moments_μB": {"Eu": 5.98}, "net_spin_moment_μB_per_formula_unit": 12.0}, "list_of_orders": [{"order": "parallel spins", "energy_meV_per_magnetic_atom": 0}, {"order": "spins opposed in half of the Eu2–Eu2 pairs at 3.68 Å, 1/4 of the Eu1–Eu2 pairs at 3.72 Å and none of the Eu1–Eu1 pairs at 3.77 Å", "energy_meV_per_magnetic_atom": 3.4}, {"order": "spins opposed in none of the Eu2–Eu2 pairs at 3.68 Å, half of the Eu1–Eu2 pairs at 3.72 Å and none of the Eu1–Eu1 pairs at 3.77 Å", "energy_meV_per_magnetic_atom": 3.9}, {"order": "spins opposed in all of the Eu2–Eu2 pairs at 3.68 Å, half of the Eu1–Eu2 pairs at 3.72 Å and none of the Eu1–Eu1 pairs at 3.77 Å", "energy_meV_per_magnetic_atom": 6.7}]}, "structure": {"cell": {"a": 7.361, "b": 7.543, "c": 10.523}, "sites": [["Eu", "4a", 0, 0, 0], ["Eu", "4c", 0.25, 0.25, 0.25], ["In", "4d", 0.25, 0.25, 0.75], ["Sb", "4b", 0, 0, 0.5], ["O", "4e", 0, 0.25, 0.1292], ["O", "4e", 0, 0.25, 0.4349], ["O", "4e", 0, 0.25, 0.8539], ["O", "16j", 0.1982, 0.0271, 0.6246]], "relaxed_in": "r²SCAN", "starting_structure": "a guess, made by putting other elements into another crystal's structure, and relaxing or resizing it with learned potentials"}, "ground_state": {"method": "r²SCAN", "program": "dft", "energy_above_hull_meV_per_atom": 0}, "notes_on_the_results": {"notes": ["By their coarse meshes of k-points, the list's energies can be several meV off.", "Its Eu has a moment of about 6 μB, which marks it as trivalent, or nearly so. The real trivalent ion has no moment in its ground state, since its orbital moment, which is left out here, cancels its spin. r²SCAN also puts its one empty majority-spin 4f level at or just above the Fermi level, which closes any real gap or makes it far too narrow.", "This is the lowest state found from 12 collinear starts. The list's distances and energies, per Eu, are from rougher runs with fewer k-points, on the structure relaxed from parallel spins. With the full k-points, and relaxed only where that promised a gain, the best other state lies 3.4 meV per Eu higher. The list leaves out further states, from +4.3 up."]}}